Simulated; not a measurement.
{"formula": "C16H17N5O2", "space_group": "Cc", "property": "spin–orbit splittings at the band edges", "method": {"name": "r²SCAN with spin–orbit coupling", "program": "dft", "known_error": "In our tests on 11 semiconductors with no atom heavier than tellurium, r²SCAN's split-off energies were typically 5% under the measured ones (in Carrier and Wei, arXiv:cond-mat/0403409), while its gaps are usually too narrow, and its spin splittings have had only one test against measurement (Sakano et al., arXiv:1205.3005)."}, "notes": ["The bands, and so the gap, were made self-consistent with spin–orbit coupling, with no atom moved.", "Coordinates of k are in the reciprocal axes of the conventional cell.", "The remaining notes are on the crystal's structure and ground state.", "In a crystal of molecules, the gap in r²SCAN+rVV10 was typically 35 to 45% narrower than by G₀W₀ in our tests."], "structure": {"cell": {"a": 18.307, "b": 4.709, "c": 16.681, "beta": 95.64}, "sites": [["C", "4a", 0, -0.0298, 0], ["C", "4a", 0.0124, 0.4041, 0.8328], ["C", "4a", 0.0523, 0.3833, 0.2877], ["C", "4a", 0.0649, 0.0268, 0.0556], ["C", "4a", 0.0812, 0.123, 0.6276], ["C", "4a", 0.1473, -0.0181, 0.1639], ["C", "4a", 0.1704, 0.1956, 0.1137], ["C", "4a", 0.2143, 0.0401, 0.3958], ["C", "4a", 0.2388, 0.3533, 0.1306], ["C", "4a", 0.2464, 0.1678, 0.4726], ["C", "4a", 0.3138, 0.097, 0.5173], ["C", "4a", 0.3207, 0.2741, 0.5825], ["C", "4a", 0.3639, 0.4134, 0.8746], ["C", "4a", 0.382, 0.2895, 0.647], ["C", "4a", 0.4289, 0.403, 0.3697], ["C", "4a", 0.4434, 0.2221, 0.3089], ["H", "4a", 0.055, 0.1778, 0.3182], ["H", "4a", 0.0477, 0.2901, 0.6484], ["H", "4a", 0.0246, 0.6515, 0.7278], ["H", "4a", 0.1086, 0.4508, 0.2817], ["H", "4a", 0.1227, 0.3564, 1.0024], ["H", "4a", 0.1582, 0.1132, 0.3817], ["H", "4a", 0.177, 0.084, 0.7199], ["H", "4a", 0.2139, 0.1914, 0.9003], ["H", "4a", 0.2464, 0.0982, 0.3462], ["H", "4a", 0.3248, 0.5423, 0.3225], ["H", "4a", 0.3534, 0.0608, 0.004], ["H", "4a", 0.3787, 0.1889, 0.8747], ["H", "4a", 0.3638, 0.2512, 0.7063], ["H", "4a", 0.338, 0.4538, 0.9296], ["H", "4a", 0.4221, 0.1282, 0.634], ["H", "4a", 0.4077, 0.1858, 0.2547], ["H", "4a", 0.4086, 0.4972, 0.6484], ["O", "4a", 0.2791, 0.3085, 0.1922], ["O", "4a", 0.4554, 0.2915, 0.0163], ["N", "4a", 0.0398, 0.3094, 0.9041], ["N", "4a", 0.1195, 0.2188, 0.0489], ["N", "4a", 0.2129, 0.3762, 0.5074], ["N", "4a", 0.2584, 0.4425, 0.5754], ["N", "4a", 0.4886, 0.3794, 0.4271]], "relaxed_in": "r²SCAN+rVV10", "starting_structure": "a measured one from the Crystallography Open Database"}, "values": {"r²SCAN_gap_without_the_coupling_eV": 2.96, "r²SCAN_gap_with_the_coupling_eV": 2.96, "valence_top_at": "near k = (0, 0.4, 0)", "conduction_bottom_at": "zone-boundary point k = (1, 0, 0)", "valence_spin_splitting_meV": 0, "conduction_spin_splitting_meV": 0, "conduction_spin_splitting_coefficient_α_eV_Å": "under 0.05"}, "ground_state": {"method": "r²SCAN+rVV10", "program": "dft", "energy_above_hull_meV_per_atom": 209, "magnetic_order": "none"}, "notes_on_the_results": {"notes": ["Without the coupling, neither edge is a threefold level that lies clear of the other bands, so no split-off energy is given.", "Spins at the valence edge: the band's two branches lie within 1 meV of each other. The edge is a valley away from the k-points at which time reversal makes them meet, so it has no linear coefficient.", "Spins at the conduction edge: the band's two branches lie within 1 meV of each other. Near the zone-boundary point k = (1, 0, 0) they have no splitting that is linear in k, or one with a coefficient under 0.05 eV Å.", "The remaining notes are on the crystal's structure and ground state.", "Its volume ends 8% smaller and its cell's c ends 8% shorter than in the measured structure from which it began. The calculation leaves out thermal and zero-point expansion."]}, "run_times": {"this_property": ["r²SCAN single point, 2 runs (80 atoms): 7 s (15 k-points) and 25 s (80 k-points) on 16 vCPUs (AMD EPYC).", "r²SCAN single point with band energies, 2 runs (80 atoms, 15 k-points): 12 s (bands at 13 k-points) and 21 s (bands at 36 k-points) on 16 vCPUs (AMD EPYC).", "r²SCAN+SOC single point with band energies (80 atoms, 15 k-points, with a search for the band edges over many further k-points): 4.3 min on 16 vCPUs (Intel Xeon).", "Together these used 87 vCPU-minutes."]}}